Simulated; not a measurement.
{"formula": "La2Cu2As3O", "space_group": "P2_1/m", "property": "plasma frequency and Fermi velocity", "method": {"name": "r²SCAN", "program": "The DFT code and BoltzTraP2 26.3.1", "known_error": "In our tests on 28 metals, its plasma frequencies missed the measured ones by 13% in the median and were mostly too high, most of all in the magnets Fe and FeSn, at 1.7 and 2.6 times the measured."}, "notes": ["BoltzTraP2 interpolated the bands from 3706 irreducible k-points. The sums over the Fermi surface are at 300 K, without spin–orbit coupling. The plasma frequency is Drude's, unscreened. All electrons are taken to have one mean free path λ, which isn't calculated. Correlations that make electrons heavier are left out.", "The remaining notes are on the crystal's structure and ground state.", "r²SCAN binds monovalent Cu in oxides too weakly against divalent Cu and the metal, by about 0.1 eV for each Cu atom in our test against measurement. So it makes Cu₂O unstable against CuO and Cu, though the real one is stable."], "structure": {"cell": {"a": 4.07, "b": 4.034, "c": 19.094, "beta": 90.71}, "sites": [["La", "2e", 0.2306, 0.25, 0.1324], ["La", "2e", 0.2537, 0.25, 0.5647], ["Cu", "2e", 0.7351, 0.25, 0.2717], ["Cu", "2e", 0.7608, 0.25, 0.7289], ["As", "2e", 0.2397, 0.25, 0.3408], ["As", "2e", 0.2656, 0.25, 0.8067], ["As", "2e", 0.6957, 0.25, 0.0022], ["O", "2e", 0.75, 0.25, 0.5003]], "relaxed_in": "r²SCAN", "starting_structure": "a guess, made by putting other elements into another crystal's structure, and relaxing or resizing it with learned potentials"}, "values": {"plasma_frequency_eV": 2.41, "rms_fermi_velocity_1e5_m_per_s": 2.98, "resistivity_times_mean_free_path_1e-16_ohm_m2": 27.2, "lowest_plasma_frequency_eV": 0.75, "highest_plasma_frequency_eV": 2.96, "resistivity_times_mean_free_path_along_best_axis_1e-16_ohm_m2": 18.8, "resistivity_times_mean_free_path_along_worst_axis_1e-16_ohm_m2": 206}, "ground_state": {"method": "r²SCAN", "program": "dft", "energy_above_hull_meV_per_atom": 7, "magnetic_order": "none"}, "notes_on_the_results": {"notes": ["The plasma frequency is 2.96 eV along b, 2.86 along a and 0.75 along c, with a root mean square of 2.41. On their own k-mesh, these sums have 0.49 states per eV and atom at the Fermi level.", "The resistivity times λ is 18.8 × 10⁻¹⁶ Ω m² along a, 19.2 along b and 206 along c, with a harmonic mean of 27.2."]}, "run_times": {"this_property": ["r²SCAN single point with band energies, 13 runs (16 atoms, 140 k-points): from 22 s (bands at 75 k-points) to 94 s (bands at 926 k-points) on 16 vCPUs (AMD EPYC), summing to 12 min.", "BoltzTraP2, band interpolation and Boltzmann transport, 4 runs (16 atoms, 7 bands): from 3 s (75 irreducible k-points) to 8 s (1,332 irreducible k-points) on 4 vCPUs (Intel Xeon), summing to 18 s.", "BoltzTraP2, band interpolation and Boltzmann transport (16 atoms, 7 bands, 3,706 irreducible k-points): 31 s on 32 vCPUs (Intel Xeon).", "Together these used 3.6 vCPU-hours."]}}